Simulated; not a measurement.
{"formula": "Zr4GeSb7", "space_group": "Pm", "property": "orbital make-up of the electronic states", "method": {"name": "r²SCAN, with Löwdin's projections of the states", "program": "our DFT code", "known_error": "In our tests on 61 crystals, our DFT code and VASP agreed within 0.05 eV on a centre and 1 point on a share nine times in ten, but another choice of orbitals often changes a share by 10 to 60% of itself, and typically moves a centre by 0.1 eV, or by 0.3 for an early metal's d and 0.7 for a metal's p."}, "notes": ["Our DFT code projects the states on free atoms' orbitals, made orthogonal by Löwdin's method, and our own script averages over energy, so counts and shares are approximate.", "A shell's centre is the mean energy of the middle 80% of its filled states, over all its element's atoms, and its marks are the means around their 10% and 90% points. Its count includes its share of the bonds, so a formally empty shell has one too.", "Energies are from the Fermi level, and states are counted down to −17 eV. A shell may have gaps between its marks, so its centre is a mean and needn't be a level. Weight in a distant band can pull a mark far out, and the centre too.", "Densities of states are of both spins, and are converged to about 5%, except beside narrow peaks and in dips. Those at the Fermi level are averaged over about 0.1 eV, so beside a steep edge they take in its tail.", "The rest of the states lies in shells that aren't named, such as most elements' outer s, or in no orbital, as between the atoms. Most metals' empty p shells aren't projected on, so their neighbours' counts and shares take in part of that weight.", "These states are calculated without spin–orbit coupling, which would split Sb 5p."], "values": {"filled_shells": {"Zr 4d": {"electrons_per_atom": 3.2, "centre_eV": -2.32, "lower_mark_eV": -7.0, "upper_mark_eV": -0.6}, "Ge 4s": {"electrons_per_atom": 1.5, "centre_eV": -8.35, "lower_mark_eV": -11.4, "upper_mark_eV": -3.3}, "Ge 4p": {"electrons_per_atom": 2.8, "centre_eV": -3.19, "lower_mark_eV": null, "upper_mark_eV": -1.1}, "Sb 5s": {"electrons_per_atom": 1.6, "centre_eV": -9.58, "lower_mark_eV": -11.7, "upper_mark_eV": -5.4}, "Sb 5p": {"electrons_per_atom": 3.4, "centre_eV": -3.17, "lower_mark_eV": -6.7, "upper_mark_eV": -1.1}}, "states_at_the_fermi_level_per_eV_per_atom": 0.26, "mean_states_per_eV_per_atom_in_ranges_from_the_fermi_level": {"−1.5 to 0 eV": 0.51, "−0.3 to 0 eV": 0.28, "0 to 0.3 eV": 0.19, "0 to 1.5 eV": 0.4}, "shares_at_the_fermi_level_percent": {"Zr 4d": 47, "Sb 5p": 38, "Sb 5s": 5, "Ge 4p": 4, "Ge 4s": 1, "the rest": 5}, "states_at_the_fermi_level_per_eV_per_atom_of_its_element": {"Zr 4d": 0.37, "Ge 4s": 0.045, "Ge 4p": 0.11, "Sb 5s": 0.023, "Sb 5p": 0.17}}, "structure": {"cell": {"a": 7.336, "b": 3.979, "c": 9.663, "beta": 90.42}, "sites": [["Zr", "1a", 0, 0, 0], ["Zr", "1a", 0.4935, 0, 0.1722], ["Zr", "1b", 0.019, 0.5, 0.5052], ["Zr", "1b", 0.5192, 0.5, 0.6825], ["Ge", "1a", 0.3909, 0, 0.8854], ["Sb", "1a", 0.3283, 0, 0.4908], ["Sb", "1a", 0.8328, 0, 0.6964], ["Sb", "1a", 0.888, 0, 0.294], ["Sb", "1b", 0.1471, 0.5, 0.8016], ["Sb", "1b", 0.1864, 0.5, 0.1902], ["Sb", "1b", 0.6243, 0.5, 0.3854], ["Sb", "1b", 0.6767, 0.5, 0.9814]], "relaxed_in": "r²SCAN", "starting_structure": "a calculated one from the Materials Project"}, "ground_state": {"method": "r²SCAN", "program": "our DFT code", "energy_above_hull_meV_per_atom": 2, "magnetic_order": "none"}, "notes_on_the_results": {"notes": ["Part of Ge 4p lies far down, among the s bands, which pull its lower mark down to −8.3 eV, so that isn't given as a value.", "Within 1.5 eV of the Fermi level the density of states, per eV and atom and averaged over about 0.1 eV, is highest (0.95) at the upper end of that range. Within 1.5 eV of the Fermi level it is lowest (0.16) at +0.25 eV."]}, "run_times": {"this_property": ["Our DFT code, r²SCAN single point with density of states (12 atoms, 180 k-points, 1,071-point k-mesh for the density of states): 2.0 min on 16 vCPUs (AMD EPYC)."]}}